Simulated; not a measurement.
{"formula": "Pd7InS2", "space_group": "I4/mmm", "property": "electric field gradients and quadrupole couplings", "method": {"name": "r²SCAN", "program": "dft", "known_error": "In our tests on 74 crystals, 83 quadrupole couplings of various elements lay typically 10% from the measured ones, and within 25% four times in five, though small ones can be far off."}, "notes": ["The gradients are for atoms at rest. Vzz is the tensor's principal value of largest size. A coupling is the size of eQVzz/h, for the isotope's tabulated quadrupole moment Q (Stone, IAEA, INDC(NDS)-0833, 2021). A site's number counts its element's sites in the structure's order.", "Spin–orbit coupling is left out, which can move the gradients at and beside In. In our tests it moved some heavy elements' by next to nothing, and Bi's in Bi₂Se₃ by over half."], "caution": "Some of these results are doubtful; see the notes after them.", "values": {"sites": {"Pd1": {"Vzz_1e21_V_per_m2": null}, "Pd2": {"Vzz_1e21_V_per_m2": null}, "Pd3": {"Vzz_1e21_V_per_m2": null}, "In": {"Vzz_1e21_V_per_m2": -1.3, "asymmetry": 0.0, "Vzz_axis": "along c", "isotope": "115In", "quadrupole_coupling_size_MHz": 24.3, "highest_NQR_line_MHz": 4.05}, "S": {"Vzz_1e21_V_per_m2": 0.75, "asymmetry": 0.0, "isotope": "33S", "quadrupole_coupling_size_MHz": 1.26, "highest_NQR_line_MHz": 0.632}}}, "structure": {"cell": {"a": 4.034, "c": 19.562}, "sites": [["Pd", "2a", 0, 0, 0], ["Pd", "4d", 0, 0.5, 0.25], ["Pd", "8g", 0, 0.5, 0.1023], ["In", "2b", 0, 0, 0.5], ["S", "4e", 0, 0, 0.1733]], "relaxed_in": "r²SCAN", "starting_structure": "a calculated one from the Alexandria database"}, "ground_state": {"method": "r²SCAN", "program": "dft", "energy_above_hull_meV_per_atom": 93, "magnetic_order": "none"}, "notes_on_the_results": {"notes": ["In 10²¹ V/m², Vzz comes out as −2.12 (asymmetry 0.00) at Pd1, +1.08 (asymmetry 0.00) at Pd2 and +1.69 (asymmetry 0.99) at Pd3. That isn't given as a value, since it's what is left of large parts that cancel, on which our codes have disagreed.", "By Löwdin's projections, In's p orbital along the axis of Vzz holds 0.72 electrons, and the two across it 0.67 each on average. These counts move charge from anions to cations, so they compare only between sites with like neighbours, and to about 0.03 electron. In our tests an imbalance of under 0.2 electron followed the gradient poorly.", "At S, a coarser mesh of k-points may change the gradient by up to a quarter, or by 0.04 × 10²¹ V/m² where it is small.", "Where the asymmetry is near 1, Vzz's sign and axis say little."]}, "run_times": {"this_property": ["r²SCAN single point with electric field gradients (10 atoms, 2,700 k-points): 31 s on 16 vCPUs (Intel Xeon).", "r²SCAN single point with electric field gradients (10 atoms, 1,152 k-points): 33 s on 4 vCPUs (Intel Xeon).", "r²SCAN single point (10 atoms, 576 k-points): 27 s on 4 vCPUs (Intel Xeon).", "Together these used 12 vCPU-minutes."]}}